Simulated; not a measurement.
{"formula": "YPd5Al7", "space_group": "Imm2", "property": "Bader charges", "method": {"name": "r²SCAN, with Bader's analysis of the density", "program": "our DFT code", "known_error": "In our tests on over 100 crystals, our DFT code's and VASP's mean charges of an element differed by 0.01 e in the median, and by about 0.3 e at most, in perchlorates, where our DFT code's match a calculation with all the electrons."}, "notes": ["Sites are numbered by element in the order of the structure's list, and are given only where an element's atoms differ by 0.05 e or more.", "A Bader charge is not an oxidation state: in a salt it's usually smaller, and in an alloy it also counts how the atoms share the space.", "Our own script averages the atoms' charges, and gives any maximum of the density on a bond between two like atoms of a non-metal or metalloid to those atoms.", "Electrons between the atoms, as in an electride, count as an atom's unless the density has a maximum there."], "structure": {"cell": {"a": 5.347, "b": 9.024, "c": 8.661}, "sites": [["Y", "2a", 0, 0, 0], ["Pd", "2b", 0, 0.5, 0.2824], ["Pd", "8e", 0.2486, 0.2675, 0.749], ["Al", "2a", 0, 0, 0.3564], ["Al", "2a", 0, 0, 0.6581], ["Al", "2b", 0, 0.5, 0.731], ["Al", "4d", 0, 0.2888, 0.4924], ["Al", "4d", 0, 0.3491, 0.0171]], "relaxed_in": "r²SCAN", "starting_structure": "a calculated one from the Alexandria database"}, "values": {"mean_charges_e": {"Y": 1.69, "Pd": -1.99, "Al": 1.18}, "charges_of_unlike_sites_e": {"Pd1": -1.45, "Pd2": -2.12, "Al1": 0.99, "Al2": 0.6, "Al3": 1.65, "Al4": 1.44, "Al5": 1.06}, "mean_basin_volumes_Å3": {"Y": 15.6, "Pd": 23.8, "Al": 10.7}}, "ground_state": {"method": "r²SCAN", "program": "our DFT code", "energy_above_hull_meV_per_atom": 104, "magnetic_order": "none"}, "run_times": {"this_property": ["Our DFT code, r²SCAN single point with Bader charges (13 atoms, 500 k-points): 19 s on 16 vCPUs (AMD EPYC)."]}}